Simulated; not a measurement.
{"formula": "C30H34O2", "space_group": "P-1", "property": "spin–orbit splittings at the band edges", "method": {"name": "r²SCAN with spin–orbit coupling", "program": "dft", "known_error": "In our tests on 11 semiconductors with no atom heavier than tellurium, r²SCAN's split-off energies were typically 5% under the measured ones (in Carrier and Wei, arXiv:cond-mat/0403409), while its gaps are usually too narrow, and its spin splittings have had only one test against measurement (Sakano et al., arXiv:1205.3005)."}, "notes": ["The bands, and so the gap, were made self-consistent with spin–orbit coupling, with no atom moved.", "The crystal has an inversion, which with time reversal keeps every level twofold, so no band's spins are split.", "Coordinates of k are in the reciprocal axes of the conventional cell.", "The remaining notes are on the crystal's structure and ground state.", "In a crystal of molecules, the gap in r²SCAN+rVV10 was typically 35 to 45% narrower than by G₀W₀ in our tests."], "values": {"r²SCAN_gap_without_the_coupling_eV": 3.04, "r²SCAN_gap_with_the_coupling_eV": 3.04, "valence_top_at": "zone-boundary point k = (0, 0, 0.5)", "conduction_bottom_at": "near k = (0.08, 0.21, 0.33)", "valence_spin_splitting_meV": 0, "valence_spin_splitting_coefficient_α_eV_Å": 0, "conduction_spin_splitting_meV": 0, "conduction_spin_splitting_coefficient_α_eV_Å": 0}, "structure": {"cell": {"a": 8.34, "b": 8.383, "c": 8.751, "alpha": 69.19, "beta": 85.93, "gamma": 76.72}, "sites": [["C", "2i", 0.0018, 0.2034, 0.0767], ["C", "2i", 0.0425, 0.8632, 0.4368], ["C", "2i", 0.083, 0.7189, 0.3675], ["C", "2i", 0.0979, 0.1249, 0.4662], ["C", "2i", 0.1382, 0.9889, 0.403], ["C", "2i", 0.1752, 0.23, 0.0476], ["C", "2i", 0.2028, 0.3666, 0.9082], ["C", "2i", 0.2038, 0.2565, 0.4329], ["C", "2i", 0.2914, 0.9744, 0.3027], ["C", "2i", 0.3106, 0.1204, 0.1497], ["C", "2i", 0.3591, 0.3999, 0.8657], ["C", "2i", 0.387, 0.5417, 0.7116], ["C", "2i", 0.3799, 0.9519, 0.7878], ["C", "2i", 0.4704, 0.1527, 0.1084], ["C", "2i", 0.4903, 0.2921, 0.9688], ["H", "2i", 0.0042, 0.9321, 0.8993], ["H", "2i", 0.0172, 0.271, 0.712], ["H", "2i", 0.0538, 0.7635, 0.8187], ["H", "2i", 0.0751, 0.7134, 0.0303], ["H", "2i", 0.097, 0.5916, 0.4653], ["H", "2i", 0.0983, 0.4497, 0.8298], ["H", "2i", 0.1968, 0.7186, 0.2988], ["H", "2i", 0.1552, 0.3758, 0.3299], ["H", "2i", 0.2107, 0.2947, 0.5386], ["H", "2i", 0.2793, 0.6494, 0.6733], ["H", "2i", 0.2792, 0.8842, 0.827], ["H", "2i", 0.3298, 0.2062, 0.4033], ["H", "2i", 0.342, 0.0819, 0.7964], ["H", "2i", 0.3872, 0.6823, 0.0603], ["H", "2i", 0.4023, 0.9713, 0.6587], ["H", "2i", 0.4155, 0.4895, 0.6122], ["H", "2i", 0.4914, 0.5946, 0.724], ["O", "2i", 0.4012, 0.8429, 0.3542]], "relaxed_in": "r²SCAN+rVV10", "starting_structure": "a measured one from the Crystallography Open Database"}, "ground_state": {"method": "r²SCAN+rVV10", "program": "dft", "energy_above_hull_meV_per_atom": 123, "magnetic_order": "none"}, "notes_on_the_results": {"notes": ["Without the coupling, neither edge is a threefold level that lies clear of the other bands, so no split-off energy is given.", "The remaining notes are on the crystal's structure and ground state.", "Its volume ends 8% smaller than in the measured structure from which it began. The calculation leaves out thermal and zero-point expansion."]}, "run_times": {"this_property": ["r²SCAN single point, 2 runs (66 atoms): 6 s (18 k-points) and 16 s (80 k-points) on 16 vCPUs (AMD EPYC).", "r²SCAN single point with band energies, 3 runs (66 atoms, 18 k-points): from 11 s (bands at 15 k-points) to 22 s (bands at 106 k-points) on 16 vCPUs (AMD EPYC), summing to 50 s.", "r²SCAN+SOC single point with band energies (66 atoms, 18 k-points, with a search for the band edges over many further k-points): 24 s on 16 vCPUs (AMD EPYC).", "Together these used 26 vCPU-minutes."]}}